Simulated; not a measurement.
{"formula": "CsKCd2As2", "space_group": "P4mm", "property": "refractive index and optical absorption", "method": {"name": "r²SCAN+rVV10 by independent particles, moved to HSE06's gap, without excitons, local fields, phonons or spin–orbit coupling", "program": "dft", "known_error": "In our tests on 54 crystals with direct gaps over 1.2 eV, it missed the refractive index measured below the gap by 3% on average, while Abbe numbers were about a quarter too high, and absorption near the edge was often only half the measured."}, "caution": "Some of these results are doubtful; see the notes after them.", "structure": {"cell": {"a": 4.583, "c": 8.431}, "sites": [["Cs", "1a", 0, 0, 0], ["K", "1b", 0.5, 0.5, 0.3104], ["Cd", "2c", 0.5, 0, 0.6345], ["As", "1a", 0, 0, 0.4402], ["As", "1b", 0.5, 0.5, 0.8219]], "relaxed_in": "r²SCAN+rVV10", "starting_structure": "a calculated one from the Open Quantum Materials Database"}, "values": {"refractive_index_at_long_wavelengths": 2.99, "electronic_permittivity": 8.94, "refractive_index_at_589_nm": 3.45, "refractive_index_at_589_nm_by_polarisation": {"across c": 3.48, "along c": 3.38}, "birefringence_at_long_wavelengths": 0.233, "birefringence_at_589_nm": 0.105, "abbe_number": null, "onset_of_direct_absorption_at_1_per_μm_eV": 0.97, "onset_above_band_gap_eV": 0.14, "onset_of_direct_absorption_at_10_per_μm_eV": 2.18, "direct_absorption_at_589_nm_per_μm": 8.5, "efficiency_of_an_ideal_solar_cell_0.5_μm_thick_by_direct_absorption_percent": 24.5}, "ground_state": {"method": "r²SCAN+rVV10", "program": "dft", "energy_above_hull_meV_per_atom": 15, "magnetic_order": "none"}, "notes_on_the_results": {"notes": ["Every transition is moved up by 0.23 eV, which makes the least direct gap 0.93 eV, as in HSE06. The band gap in HSE06 is 0.83 eV, and without phonons nothing is absorbed between the two.", "The transition across r²SCAN+rVV10's least direct gap, at Γ, is allowed: its Kane energy 2|p|²/m is 4.32 eV, as a mean over polarisations (6.5 across c and 0.00 along c). That is summed over the 2 transitions within about 0.03 eV of the lowest.", "Some polarisation reaches 1 per μm at 0.95 eV, and at 1.63 eV all of them do, a spread of 0.68 eV. By axis, it is first reached at 0.95 eV across c and 1.63 eV along c.", "Up to 8 eV, the mean ε₂, smoothed by 0.1 eV, has a peak of 14 at 3.1 eV.", "Light of 589 nm lies above the direct gap, so the index there is the real part of a complex one, which we haven't tested and which can change fast with the wavelength. The mean index rises by 0.2125 from 656 to 486 nm, for an Abbe number of 11.5, which doesn't count, since the crystal absorbs at or near those wavelengths.", "Sunlight (AM1.5G) offers 52.7 mA/cm² above the band gap of 0.83 eV, of which a film 500 nm thick on a mirror, with no reflection at its front, absorbs 48.6 by direct transitions. With only the radiative loss of a perfect absorber with that gap, a film's efficiency would be 24.5%.", "Spin–orbit coupling, which is left out, narrows the band gap by 0.09 eV, and may move the onsets by as much.", "The onsets share the error of HSE06's gap. In our tests on 27 semiconductors to which it gave under 1 eV, HSE06 missed the measured gap by 0.2 eV on average.", "The remaining notes are on the crystal's structure and ground state.", "At its size, the gap in r²SCAN+rVV10 is typically 20 to 40% too narrow, by our tests, and can be under half the real one."]}, "run_times": {"this_property": ["HSE06 single point with band energies (6 atoms, 108 k-points, bands at 1 k-point): 20 s on 16 vCPUs (Intel Xeon).", "r²SCAN+rVV10 single point with independent-particle optics (6 atoms, 192 k-points, 48-point k-mesh for the optics, 76 bands, k·p interpolation between the k-points): 32 s on 4 vCPUs (Intel Xeon).", "r²SCAN+rVV10 single point with independent-particle optics (6 atoms, 192 k-points, 1 k-point for the optics, 11 empty bands): 19 s on 4 vCPUs (Intel Xeon).", "Together these used 8.7 vCPU-minutes."]}}